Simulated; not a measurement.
{"formula": "Tl2CeP2S7", "space_group": "P2_1/c", "property": "relaxed structure and ground state", "method": {"name": "PBEsol", "program": "VASP 6.6.1", "in_general": "The crystal is relaxed with density functional theory in VASP, a plane-wave PAW code, using PBEsol, a GGA functional, with spin. DFT starts from a learned potential's guess (PET-MAD or PET-OMat) where that lies near the starting structure, and from the starting structure too where the guess goes far. A few collinear magnetic orders are tried wherever a moment survives, and the relaxation keeps the starting symmetry unless such an order lowers it. All this is at 0 K, for perfectly ordered crystals, without zero-point energy, spin–orbit coupling, a Hubbard U or long-range dispersion forces. VASP gives the energies, forces and stresses, and our own optimiser moves the atoms and the cell, with the stress corrected for the finite cutoff.", "caveats": ["Spin–orbit coupling, which is left out, may narrow or close this gap. In our tests on 202 insulators with thallium, pooled over methods from PBE and r²SCAN to hybrids and G₀W₀, it took 0.15 eV off the gap in the median, and up to 1.0.", "The ground state's runs didn't search the filling of the open d or f shell, so a state of lower energy, perhaps with a gap, may have been missed."]}, "notes": ["Ce's 4f electrons are in the valence. Functionals often place such levels poorly, and we haven't tested PBEsol on them."], "values": {"volume_Å3_per_atom": 25.09, "density_g_per_cm3": 4.61, "formation_energy_eV_per_atom": -0.724, "band_gap_eV": 0.08, "least_direct_gap_eV": 0.12, "magnetic_order": "antiferromagnetic", "net_spin_moment_μB_per_formula_unit": 0.0, "largest_atomic_spin_moment_μB": 0.91}, "structure": {"cell": {"a": 9.408, "b": 6.662, "c": 20.315, "beta": 108.92}, "sites": [["Tl", "4e", 0.1978, 0.0172, 0.3222], ["Tl", "4e", 0.2405, 0.5313, 0.4911], ["Ce", "4e", 0.3378, 0.0324, 0.6514], ["P", "4e", 0.0273, 0.0108, 0.4515], ["P", "4e", 0.4377, 0.5072, 0.3345], ["S", "4e", 0.0551, 0.2439, 0.6026], ["S", "4e", 0.0864, 0.753, 0.0999], ["S", "4e", 0.2257, 0.0124, 0.7661], ["S", "4e", 0.2541, 0.0308, 0.4858], ["S", "4e", 0.4128, 0.062, 0.219], ["S", "4e", 0.4603, 0.7435, 0.4017], ["S", "4e", 0.4891, 0.2461, 0.8956]], "relaxed_in": "PBEsol", "starting_structure": "a measured one from the Crystallography Open Database", "before_relaxation": {"space_group": "P2_1/c", "cell": {"a": 9.27, "b": 6.675, "c": 20.486, "beta": 108.41}, "sites": [["Tl", "4e", 0.1752, 0.008, 0.313], ["Tl", "4e", 0.2458, 0.5123, 0.4899], ["Ce", "4e", 0.3383, 0.0226, 0.6518], ["P", "4e", 0.0329, 0.0063, 0.4533], ["P", "4e", 0.4324, 0.5118, 0.3349], ["S", "4e", 0.0519, 0.2447, 0.6005], ["S", "4e", 0.0733, 0.7485, 0.0998], ["S", "4e", 0.2194, 0.0004, 0.7659], ["S", "4e", 0.2609, 0.0204, 0.4885], ["S", "4e", 0.4106, 0.0529, 0.2159], ["S", "4e", 0.4497, 0.7477, 0.3991], ["S", "4e", 0.4736, 0.238, 0.8943]]}}, "measured": ["Measured at 175 K: a = 9.270 Å, b = 6.675 Å, c = 20.486 Å and β = 108.41° (McGuire et al., Chemistry of Materials, 2005; COD 4000520). The relaxed volume is 0.1% larger. In the measured cell, the relaxed fractional coordinates put every atom within 0.25 Å of its measured place."], "notes_on_the_results": {"notes": ["Relaxed Tl₂CeP₂S₇: space group P2_1/c, 48 atoms in the primitive cell, 25.09 Å³ per atom, 4.61 g/cm³", "Neighbours: Tl1 has 9 S at 3.07 to 3.86 Å [2 more S at 4.51 to 4.64 Å]. Tl2 has 9 S at 3.17 to 3.79 Å [1 more S at 3.95 Å]. Ce has 8 S at 2.86 to 3.20 Å. P1 has 3 S (1 at 2.02 and 2 at 2.03 Å) and 1 P at 2.20 Å. P2 has 4 S at 2.03 to 2.07 Å. S1 and S6 have 1 P at 2.03 to 2.05 Å, 1 Ce at 2.89 Å and 3 Tl (1 at 3.07 to 3.19 and 2 at 3.47 to 3.79 Å). S2 has 1 P at 2.03 Å, 1 Ce at 2.95 Å and 2 Tl at 3.34 and 3.55 Å. S3 has 1 P at 2.03 Å, 1 Ce at 2.86 Å and 1 Tl at 3.37 Å. S4 has 1 P at 2.02 Å, 3 Tl (1 at 3.19, 1 at 3.33 and 1 at 3.34 Å) and 1 Ce at 3.20 Å. S5 has 1 P at 2.07 Å, 2 Ce at 2.97 and 3.01 Å and 1 Tl at 3.37 Å. S7 has 1 P at 2.06 Å, 1 Ce at 2.87 Å and 2 Tl at 3.09 and 3.17 Å. The shortest Ce–P distance is 3.40 Å and Tl–P 3.49 Å.", "Formation energy: −0.724 eV per atom, from hcp Tl (space group P6_3/mmc), fcc Ce (space group Fm-3m), black P (space group Cmce; measured enthalpies usually start from red P or else from white P, which lies higher) and orthorhombic S₈ (space group Fddd).", "Magnetism: undecided, since the lowest states are too close to rank with confidence. One has a net moment of 1.0 μB per formula unit, and the results here are for another, which is antiferromagnetic, with no net moment. Spins are parallel out to 6.66 Å, and opposed in all of the Ce–Ce pairs at 7.28 Å and in all at 7.71 Å. The spins form (001) layers 3.8 to 5.8 Å apart, two up and two down. The moments within atomic spheres, whose radii are about 0.4 of each atom's shortest bond and so grow with it, are Ce ±0.91 μB. A doubled cell would be over our limit of 80 atoms, so spins that are one cell apart were parallel in every start.", "This is the lowest state found from five collinear starts. On the structure relaxed from parallel spins, rougher runs with fewer k-points give the states these energies in meV per Ce, by the share of Ce–Ce pairs that are opposed: parallel, 0; this order (none at 5.34 Å and all at 7.29 Å), +0.6; all at 5.34 Å and none at 7.29 Å, +0.8; all at 5.34 Å and all at 7.29 Å, +1.2. With each relaxed and with the full k-points, this state lies 0.3 meV per Ce below parallel spins. The list leaves out the state without moments, which lies at +175.", "Band gap (PBEsol): 0.08 eV, indirect, from a point near k = (0, 0.4, 0.5) to the zone-boundary point k = (0.5, 0, −0.5). The least direct gap is 0.12 eV, at a point near k = (0.48, 0.18, −0.4). Spin–orbit coupling, which is left out, may narrow or close this gap. In our tests on 202 insulators with thallium, pooled over methods from PBE and r²SCAN to hybrids and G₀W₀, it took 0.15 eV off the gap in the median, and up to 1.0. Here k is in the reciprocal axes of the conventional cell."]}, "run_times": {"this_calculation": ["The learned potential PET-MAD, first guess at the structure, which DFT may not use (48 atoms): 18 s on 4 vCPUs (AMD EPYC).", "VASP, PBEsol single point, 6 runs (48 atoms, light settings): from 6.7 min (24 k-points) to 25 min (24 k-points, spin-polarised) on 32 vCPUs, summing to 94 min.", "The learned potential PET-OMat, finite-difference Hessian to precondition DFT's relaxation, 3 runs (48 atoms): 20 to 25 s each on 4 vCPUs (AMD EPYC), summing to 65 s.", "VASP, PBEsol relaxation, 3 runs (48 atoms, spin-polarised): from 1.9 h (40 k-points, 4 steps) to 4.9 h (18 k-points, 10 steps) on 32 vCPUs, summing to 10 h.", "VASP, PBEsol single point with band energies (48 atoms, 40 k-points, bands at 111 k-points, spin-polarised): 1.8 h on 32 vCPUs (AMD EPYC).", "Together these used 436 vCPU-hours."]}}